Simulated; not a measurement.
{"formula": "MoF3", "space_group": "Pm-3m", "property": "altermagnetism and spin splitting", "method": {"name": "r²SCAN+U (U = 2.7 eV on Mo)", "program": "dft", "known_error": "Its classing of a given order agreed with a second analysis for all 137 antiferromagnets in our tests, so it is as sure as the calculated order and structure."}, "notes": ["In the calculated order, spins are opposed in all of the Mo–Mo pairs at 4.11 Å and in none at 5.81 Å. The real crystal's pattern can be another.", "The remaining notes are on the crystal's structure and ground state.", "A real form can lie above another if it is made at high pressure or temperature. DFT can also misrank two forms, as r²SCAN puts rutile above anatase, and hcp Co above bcc.", "The gap in r²SCAN+U may be too narrow, but a U on Mo or W can also open a gap in a crystal that is really a metal.", "r²SCAN+U can choose the wrong magnetic order, or give one to a crystal that really has none."], "values": {"is_altermagnet": false, "largest_spin_moment_within_a_sphere_μB": 1.74}, "measured": ["Measured on MoF3 (distorted ReO3 type, R-3c): ordered moment 3 μB (for Mo)."], "structure": {"cell": {"a": 4.11}, "sites": [["Mo", "1a", 0, 0, 0], ["F", "3d", 0.5, 0, 0]], "relaxed_in": "r²SCAN+U (U = 2.7 eV on Mo)", "starting_structure": "a calculated one from the Materials Project"}, "ground_state": {"method": "r²SCAN+U", "program": "dft", "energy_above_hull_meV_per_atom": 28, "magnetic_order": "antiferromagnetic"}, "notes_on_the_results": {"notes": ["It isn't an altermagnet, since a translation takes one spin's atoms to the other's, which makes the two spins' bands the same at every k-point. None of the orders that were searched is one.", "The remaining notes are on the crystal's structure and ground state.", "The crystal lies 28 meV per atom above another structure of this formula, a measured one (COD 4124659) in space group R-3c."]}}